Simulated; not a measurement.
{"formula": "CaMgPtSn", "space_group": "Amm2", "property": "electric field gradients and quadrupole couplings", "method": {"name": "r²SCAN", "program": "dft", "known_error": "These runs use's own PAW data, which differ from the ground state's."}, "notes": ["The gradients are for atoms at rest. Vzz is the tensor's principal value of largest size. A coupling is the size of eQVzz/h, for the isotope's tabulated quadrupole moment Q (Stone, IAEA, INDC(NDS)-0833, 2021). A site's number counts its element's sites in the structure's order.", "Spin–orbit coupling is left out, which can move the gradients at and beside Pt and Sn. In our tests it moved some heavy elements' by next to nothing, and Bi's in Bi₂Se₃ by over half."], "caution": "Some of these results are doubtful; see the notes after them.", "values": {"sites": {"Ca1": {"Vzz_1e21_V_per_m2": -3.43, "asymmetry": 0.79, "isotope": "43Ca", "quadrupole_coupling_size_MHz": 3.39, "highest_NQR_line_MHz": 0.678}, "Ca2": {"Vzz_1e21_V_per_m2": 4.0, "asymmetry": 0.62, "isotope": "43Ca", "quadrupole_coupling_size_MHz": 3.95, "highest_NQR_line_MHz": 0.811}, "Mg": {"Vzz_1e21_V_per_m2": 1.68, "asymmetry": 0.82, "isotope": "25Mg", "quadrupole_coupling_size_MHz": 8.09, "highest_NQR_line_MHz": 2.2}, "Pt1": {"Vzz_1e21_V_per_m2": 12.0, "asymmetry": 0.83, "Vzz_axis": "along c (towards a neighbouring Ca)"}, "Pt2": {"Vzz_1e21_V_per_m2": 16.3, "asymmetry": 0.88, "Vzz_axis": "along c (towards a neighbouring Ca)"}, "Sn": {"Vzz_1e21_V_per_m2": -7.58, "asymmetry": 0.17}}}, "structure": {"cell": {"a": 7.894, "b": 4.355, "c": 10.407}, "sites": [["Ca", "2a", 0, 0, 0], ["Ca", "2b", 0.5, 0, 0.1296], ["Mg", "4c", 0.1956, 0, 0.7183], ["Pt", "2a", 0, 0, 0.2805], ["Pt", "2b", 0.5, 0, 0.8466], ["Sn", "4c", 0.2998, 0, 0.4153]], "relaxed_in": "r²SCAN", "starting_structure": "a calculated one from the Open Quantum Materials Database"}, "ground_state": {"method": "r²SCAN", "program": "dft", "energy_above_hull_meV_per_atom": 31, "magnetic_order": "none"}, "notes_on_the_results": {"notes": ["By Löwdin's projections in the DFT code, Pt1's d orbitals hold 9.30 electrons, and dxy + dx²−y² − (dxz + dyz)/2 − dz² is +0.01, with z along the axis of Vzz; Pt2's d orbitals hold 9.16 electrons, and dxy + dx²−y² − (dxz + dyz)/2 − dz² is −0.14, with z along the axis of Vzz. These counts move charge from anions to cations, so they compare only between sites with like neighbours, and to about 0.03 electron. A positive imbalance makes Vzz more positive, but uneven p orbitals, which aren't counted, often outweigh it.", "The gradient at Pt1 and Pt2 is what is left of large parts that cancel.", "At Ca1, Ca2, Mg and Sn, a coarser mesh of k-points may change the gradient by up to a quarter, or by 0.04 × 10²¹ V/m² where it is small.", "We haven't compared a gradient at Pt1 and Pt2 with measurement, so the known error doesn't cover it.", "Where the asymmetry is near 1, Vzz's sign and axis say little.", "The remaining notes are on the crystal's structure and ground state.", "The crystal lies 31 meV per atom above another structure of this formula, one from OQMD in space group Cmc2_1."]}, "run_times": {"this_property": ["r²SCAN single point with electric field gradients (8 atoms, 2,240 k-points): 2.3 min on 4 vCPUs (Intel Xeon).", "r²SCAN single point with electric field gradients on a coarser k-mesh as a check (8 atoms, 1,024 k-points): 3.3 min on 4 vCPUs (Intel Xeon).", "r²SCAN single point (8 atoms, 540 k-points): 1.8 min on 4 vCPUs (Intel Xeon).", "Together these used 30 vCPU-minutes."]}}